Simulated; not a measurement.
{"formula": "Ga4GeS4", "space_group": "Pa-3", "property": "electric field gradients and quadrupole couplings", "method": {"name": "r²SCAN", "program": "dft", "known_error": "In our tests on 74 crystals, 83 quadrupole couplings of various elements lay typically 10% from the measured ones, and within 25% four times in five, though small ones can be far off."}, "notes": ["The gradients are for atoms at rest. Vzz is the tensor's principal value of largest size. A coupling is the size of eQVzz/h, for the isotope's tabulated quadrupole moment Q (Stone, IAEA, INDC(NDS)-0833, 2021). A site's number counts its element's sites in the structure's order.", "The remaining notes are on the crystal's structure and ground state.", "The gap in r²SCAN is typically 20 to 30% too narrow, by our tests."], "structure": {"cell": {"a": 11.522}, "sites": [["Ga", "8c", 0.2218, 0.2218, 0.2218], ["Ga", "24d", 0.0387, 0.5661, 0.723], ["Ge", "8c", 0.0997, 0.0997, 0.0997], ["S", "8c", 0.4182, 0.4182, 0.4182], ["S", "24d", 0.084, 0.7475, 0.1618]], "relaxed_in": "r²SCAN", "starting_structure": "a calculated one from the Materials Project"}, "values": {"sites": {"Ga1": {"Vzz_1e21_V_per_m2": -8.49, "asymmetry": 0.0, "Vzz_axis": "along ⟨111⟩ (towards a neighbouring Ge)", "isotope": "69Ga", "quadrupole_coupling_size_MHz": 35.1, "highest_NQR_line_MHz": 17.6}, "Ga2": {"Vzz_1e21_V_per_m2": -7.98, "asymmetry": 0.24, "Vzz_axis": "towards a neighbouring Ge", "isotope": "69Ga", "quadrupole_coupling_size_MHz": 33.0, "highest_NQR_line_MHz": 16.7}, "Ge": {"Vzz_1e21_V_per_m2": -1.43, "asymmetry": 0.0, "isotope": "73Ge", "quadrupole_coupling_size_MHz": 6.76, "highest_NQR_line_MHz": 1.13}, "S1": {"Vzz_1e21_V_per_m2": -9.67, "asymmetry": 0.0, "isotope": "33S", "quadrupole_coupling_size_MHz": 16.2, "highest_NQR_line_MHz": 8.11}, "S2": {"Vzz_1e21_V_per_m2": -6.76, "asymmetry": 0.65, "isotope": "33S", "quadrupole_coupling_size_MHz": 11.3, "highest_NQR_line_MHz": 6.06}}}, "ground_state": {"method": "r²SCAN", "program": "dft", "energy_above_hull_meV_per_atom": 8, "magnetic_order": "none"}, "notes_on_the_results": {"notes": ["By Löwdin's projections, Ga1's p orbital along the axis of Vzz holds 0.66 electrons, and the two across it 0.50 each on average; Ga2's p orbital along the axis of Vzz holds 0.69 electrons, and the two across it 0.50 each on average. These counts move charge from anions to cations, so they compare only between sites with like neighbours, and to about 0.03 electron. In our tests an imbalance of under 0.2 electron followed the gradient poorly."]}, "run_times": {"this_property": ["r²SCAN single point with electric field gradients (72 atoms, 32 k-points): 33 s on 16 vCPUs (Intel Xeon).", "r²SCAN single point (72 atoms, 32 k-points): 1.9 min on 16 vCPUs (Intel Xeon).", "Together these used 40 vCPU-minutes."]}}